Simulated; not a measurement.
{"formula": "PdPt5Zn2", "space_group": "Pbam", "property": "orbital make-up of the electronic states", "method": {"name": "r²SCAN, with Löwdin's projections of the states", "program": "our DFT code", "known_error": "In our tests on 61 crystals, our DFT code and VASP agreed within 0.05 eV on a centre and 1 point on a share nine times in ten, but another choice of orbitals often changes a share by 10 to 60% of itself, and typically moves a centre by 0.1 eV, or by 0.3 for an early metal's d and 0.7 for a metal's p."}, "notes": ["Our DFT code projects the states on free atoms' orbitals, made orthogonal by Löwdin's method, and our own script averages over energy, so counts and shares are approximate.", "A shell's centre is the mean energy of the middle 80% of its filled states, over all its element's atoms, and its marks are the means around their 10% and 90% points. Its count includes its share of the bonds, so a formally empty shell has one too.", "In our tests against measurement (in arXiv:1505.05245 and arXiv:2007.11150), r²SCAN put the d states of Zn and Cd 1.6 to 3.2 eV too high.", "Energies are from the Fermi level, and states are counted down to −12 eV, or −17 for Zn 3d. A shell may have gaps between its marks, so its centre is a mean and needn't be a level. Weight in a distant band can pull a mark far out, and the centre too.", "Densities of states are of both spins, and are converged to about 5%, except beside narrow peaks and in dips. Those at the Fermi level are averaged over about 0.1 eV, so beside a steep edge they take in its tail.", "The rest of the states lies in shells that aren't named, such as most elements' outer s, or in no orbital, as between the atoms. Most metals' empty p shells aren't projected on, so their neighbours' counts and shares take in part of that weight.", "These states are calculated without spin–orbit coupling, which would split Pt 5d."], "values": {"filled_shells": {"Pd 4d": {"electrons_per_atom": 9.3, "centre_eV": -2.98, "lower_mark_eV": -5.4, "upper_mark_eV": -1.1}, "Pt 5d": {"electrons_per_atom": 9.1, "centre_eV": -3.28, "lower_mark_eV": -5.9, "upper_mark_eV": -1.0}, "Zn 3d": {"electrons_per_atom": 10.0, "centre_eV": -7.15, "lower_mark_eV": -7.5, "upper_mark_eV": -6.0}}, "states_at_the_fermi_level_per_eV_per_atom": 0.98, "mean_states_per_eV_per_atom_in_ranges_from_the_fermi_level": {"−1.5 to 0 eV": 0.98, "−0.3 to 0 eV": 0.83, "0 to 0.3 eV": 0.84, "0 to 1.5 eV": 0.36}, "shares_at_the_fermi_level_percent": {"Pt 5d": 64, "Pd 4d": 12, "Zn 3d": 1, "the rest": 24}, "states_at_the_fermi_level_per_eV_per_atom_of_its_element": {"Pd 4d": 0.91, "Pt 5d": 1.01, "Zn 3d": 0.023}}, "structure": {"cell": {"a": 5.497, "b": 10.985, "c": 3.905}, "sites": [["Pd", "2a", 0, 0, 0], ["Pt", "2c", 0, 0.5, 0], ["Pt", "4g", 0.0079, 0.2514, 0], ["Pt", "4h", 0.2474, 0.626, 0.5], ["Zn", "4h", 0.2446, 0.8767, 0.5]], "relaxed_in": "r²SCAN", "starting_structure": "a calculated one from the Alexandria database"}, "ground_state": {"method": "r²SCAN", "program": "our DFT code", "energy_above_hull_meV_per_atom": 12, "magnetic_order": "none"}, "notes_on_the_results": {"notes": ["Within 1.5 eV of the Fermi level the density of states, per eV and atom and averaged over about 0.1 eV, is highest (1.74) at the lower end of that range. Within 1.5 eV of the Fermi level it is lowest (0.070) at the upper end of that range."]}, "run_times": {"this_property": ["Our DFT code, r²SCAN single point with density of states (16 atoms, 252 k-points, 1,224-point k-mesh for the density of states): 45 s on 16 vCPUs (AMD EPYC)."]}}